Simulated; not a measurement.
{"formula": "Ni4CuAl5", "space_group": "P4/mmm", "property": "relaxed structure and formation energy", "method": {"name": "r²SCAN", "program": "dft", "known_error": "On alloys and other crystals with few anions or none in our tests, it missed measured formation enthalpies by 0.05 eV per atom and volumes by 1.5% on average."}, "notes": ["A learned potential took the relaxation's first steps, and DFT finished it. No distortion of lower symmetry was looked for, except any that an order of spins or orbitals brings, so the crystal may be unstable against one.", "The hull is built from a list of measured and predicted phases of these elements, in the same method. Most of those were relaxed by a learned potential and then loosely by DFT, which in a few left the potential's cell as it was.", "In our tests the cohesive energies of 22 transition metals missed by 0.4 eV per atom on average, and a compound carries its elements' errors in proportion.", "The states at the Fermi level are averaged over about 0.1 eV.", "A label such as Ni1 counts that element's sites, in the structure's order.", "The formation energy is relative to ferromagnetic fcc Ni, fcc Cu and fcc Al.", "Our list of phases has no other structure of this formula, so none was compared."], "structure": {"cell": {"a": 2.877, "c": 14.442}, "sites": [["Ni", "2g", 0, 0, 0.2034], ["Ni", "2g", 0, 0, 0.4012], ["Cu", "1a", 0, 0, 0], ["Al", "1d", 0.5, 0.5, 0.5], ["Al", "2h", 0.5, 0.5, 0.1075], ["Al", "2h", 0.5, 0.5, 0.3033]], "relaxed_in": "r²SCAN", "before_relaxation": {"source": "a calculated one from the Alexandria database", "space_group": "P4/mmm", "cell": {"a": 2.92, "c": 14.444}, "sites": [["Ni", "2g", 0, 0, 0.2042], ["Ni", "2g", 0, 0, 0.4017], ["Cu", "1a", 0, 0, 0], ["Al", "1d", 0.5, 0.5, 0.5], ["Al", "2h", 0.5, 0.5, 0.1087], ["Al", "2h", 0.5, 0.5, 0.3043]]}}, "values": {"formation_energy_eV_per_atom": -0.594, "energy_above_hull_meV_per_atom": 9, "cohesive_energy_eV_per_atom": 4.64, "band_gap_eV": 0.0, "states_at_fermi_level_per_eV_per_atom": 0.34, "unenhanced_sommerfeld_coefficient_mJ_per_K2_per_mol_of_atoms": 0.81, "density_g_per_cm3": 6.02, "volume_Å3_per_atom": 11.95, "magnetic_order": "none", "dimensions_of_bonding": 3, "is_polar": false, "nearest_neighbours_Å": {"Ni–Al": 2.46, "Cu–Al": 2.56}, "neighbours": {"Ni1": "8 Al (4 at 2.46 and 4 at 2.49 Å), 5 Ni (1 at 2.86 and 4 at 2.88 Å) and 1 Cu at 2.94 Å", "Ni2": "8 Al at 2.48 Å and 6 Ni (1 at 2.85, 1 at 2.86 and 4 at 2.88 Å)", "Cu": "8 Al at 2.56 Å, 4 Cu at 2.88 Å and 2 Ni at 2.94 Å", "Al1": "8 Ni at 2.48 Å and 6 Al (2 at 2.84 and 4 at 2.88 Å)", "Al2": "4 Ni at 2.46 Å, 4 Cu at 2.56 Å and 5 Al (1 at 2.83 and 4 at 2.88 Å)", "Al3": "8 Ni (4 at 2.48 and 4 at 2.49 Å) and 6 Al (1 at 2.83, 1 at 2.84 and 4 at 2.88 Å)"}, "lowest_mixture_of_other_formulas": [{"formula": "NiAl", "space_group": "Pm-3m", "share_of_atoms": 0.467, "formation_energy_eV_per_atom": -0.676, "structure_is_from": "the Materials Project"}, {"formula": "Ni3Al4", "space_group": "Ia-3d", "share_of_atoms": 0.389, "formation_energy_eV_per_atom": -0.654, "structure_is_from": "the Materials Project"}, {"formula": "Cu9Al4", "space_group": "P-43m", "share_of_atoms": 0.144, "formation_energy_eV_per_atom": -0.23, "structure_is_from": "the Materials Project"}], "energy_above_that_mixture_meV_per_atom": 9}, "notes_on_the_results": {"notes": ["The relaxed crystal is itself among the listed phases, one from Alexandria.", "No lower state came from starting with parallel spins."]}, "run_times": {"relaxation_and_ground_state": ["The learned potential PET-OMat, first guess at the structure, which DFT may not use (10 atoms): 12 s on 4 vCPUs (AMD EPYC).", "r²SCAN single point, 5 runs (10 atoms): from 7 s (288 k-points, light settings) to 1.9 min (288 k-points, spin-polarised, light settings) on 4 vCPUs, summing to 3.4 min.", "r²SCAN relaxation (10 atoms, 324 k-points, 6 steps): 40 s on 4 vCPUs (AMD EPYC).", "r²SCAN single point with band energies (10 atoms, 392 k-points, bands at 198 k-points): 9 s on 16 vCPUs (AMD EPYC).", "Together these used 19 vCPU-minutes."]}}